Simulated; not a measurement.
{"fragment": "PH", "formula": "PH", "face": "δ-Ni₂Si(100)", "about": "Part of a network of reactions for the thermal atomic layer deposition of Ni2Si on itself. The slab was cut from the crystal at rev-vdW-DF2's lattice (a = 5.016, b = 3.715, c = 7.040 Å), and is 6.9 Å thick, with its lowest 44% of atoms held and Ni outermost. In rev-vdW-DF2 it had the lowest surface energy, by only 1 to 3%, of 57 endings of 9 low-index faces that aren't polar, each in its smallest cell, at chemical potentials midway between those of the film's equilibria with its two neighbouring solids. In rev-vdW-DF2's tests of this slab with Cl, CO and an adatom, a finer k-mesh than the energies' moved an energy of adsorption by up to 0.007 eV (0.5%), a wider cell (where the site was the same) by 0.009 eV (0.7%), and more held layers by 0.07 eV (5.0%), where the percentages are of those energies' mean size. The film is taken to be this form of the crystal, though it may grow in another, or be amorphous.", "method": "Plane-wave PAW DFT. rev-vdW-DF2 made the structures and vibrations, from starts that learned potentials proposed, and r²SCAN+rVV10, optB88-vdW and RPBE are single points on those structures. optB88-vdW is close kin to rev-vdW-DF2, so their agreement shows little, and RPBE has no dispersion, so it binds large fragments too weakly. A star marks what is adsorbed. Each fragment is alone in its cell on a clean face, where a film that grows is crowded and rough. Energies are electronic, with no zero-point energy unless they say so. The slab is Ni48Si24, with its lowest 32 atoms held, in a cell of 1.05 nm² by 22.5 Å, with a dipole correction. Its k-mesh is 2×2 shifted for structures and 3×3 for energies, which are extrapolated from a Gaussian smearing of 0.2 eV. Each energy had a search for lower electronic states. rev-vdW-DF2's also tested for a magnet, and the other methods have spin only where it found one. Free molecules and solids were relaxed in rev-vdW-DF2 too, in cells and meshes of their own, and each method has one cutoff for them and the slab. Atoms count as bonded within 1.22 times the sum of their covalent radii plus 0.1 Å, and hollows of different stacking aren't told apart. Wavenumbers are with the slab held still, so by the reduced mass the stretch of a bond to one of its atoms is too low, by up to about half where that atom is much the lighter.", "search": "The learned potential PET-MAD relaxed 32 starts, which were made by docking it at random sites. It then tried 16 changes to the lowest. Another learned potential relaxed 48 more starts. DFT relaxed 5 of the proposed structures.", "known_errors": ["Against 9 binding energies of H, O and small molecules on Ru, Rh and Ir, derived from measurements, the mean absolute error was 0.33 eV (29% of the mean size) in rev-vdW-DF2, 0.49 (43%) in r²SCAN+rVV10, 0.33 (29%) in optB88-vdW and 0.29 (25%) in RPBE. In rev-vdW-DF2, all of them were too strong. RPBE's error is mostly that of NH₃ and two alkanes, which it binds too weakly or not at all. In rev-vdW-DF2, 7 differences between them of over 0.2 eV (0.61 on average) were 25% off, and 100% had the right sign. So rev-vdW-DF2 missed our pass mark (0.2 eV and 25%, with differences under 50% off and 85% right in sign). Trends between faces are barely tested. No measured case had a halogen, a precursor or a large ligand, or was on Mo or a compound.", "A random 75 early fragments were searched again, about three times as hard and from another seed. In rev-vdW-DF2 that found a state over 0.1 eV lower (3% of a mean formation energy) in 6 of them, by at most 0.8 eV. The larger ones among them had had about 50 to 65 starts on PET-MAD, where later ones have 112."], "formation_energy_eV": {"reaction": "PH3(g) → PH* + H2(g)", "rev-vdW-DF2": -1.26, "r²SCAN+rVV10": -1.37, "optB88-vdW": -1.15, "RPBE": -0.78, "range": "0.59 eV, 52% of their mean size (0.22 eV without RPBE)", "signs": "agree"}, "in_rev-vdW-DF2": {"bonded": "P to 3 Ni and 1 Si", "bonds_to_the_slab_Å": {"P1–Ni(s)": [2.2, 2.2, 2.58], "P1–Si(s)": [2.81]}, "own_bonds_Å": {"P1–H2": 1.44}, "bader_charge_e": -0.19, "bader_charges_e": {"P1": 0.26, "H2": -0.44}, "work_function_eV": {"clean": 4.95, "with_it": 5.08}, "d_band_centre_of_the_bonded_atoms_when_clean_eV": -1.52, "largest_move_of_a_slab_atom_Å": 0.27, "wavenumbers_cm-1": "104 240 282 545 670 2186", "poses_and_their_eV_above_it_on_the_structures_mesh": [["P to 3 Ni and 1 Si", 0.0], ["P to 2 Ni and 1 Si", 0.09], ["P to 3 Ni and 1 Si; H to 1 Ni", 0.12], ["P to 2 Ni and 1 Si; H to 1 Ni", 0.13], ["P to 3 Ni and 1 Si; H to 1 Ni", 0.3]], "structure_Å": "P1 0.00 0.00 1.18; H2 -0.94 -0.99 1.65; Ni(s) -0.28 -0.30 -1.37; Si(s) 1.31 1.38 -0.89; Ni(s) 1.69 -0.84 0.05; Ni(s) -0.93 1.64 0.05"}, "run_times": ["a search for a fragment's poses with the learned potential PET-MAD (74 atoms): 116 s on 16 vCPUs (AMD EPYC).", "relaxations with a learned potential, and not DFT (74 atoms): 5 s on one shared H100.", "rev-vdW-DF2 relaxation of a slab, 6 runs (72 to 74 atoms): 23 to 209 s each on 16 vCPUs (AMD EPYC, Intel Xeon).", "rev-vdW-DF2 single point on a slab, with a search for lower electronic states, 4 runs (72 to 74 atoms): 21 to 330 s each on 16 vCPUs (AMD EPYC, Intel Xeon).", "r²SCAN+rVV10 single point on a slab, with a search for lower electronic states, 2 runs (72 to 74 atoms): 89 to 117 s each on 16 vCPUs (AMD EPYC).", "optB88-vdW single point on a slab, with a search for lower electronic states, 2 runs (72 to 74 atoms): 32 to 33 s each on 16 vCPUs (AMD EPYC).", "RPBE single point on a slab, with a search for lower electronic states, 2 runs (72 to 74 atoms): 26 to 29 s each on 16 vCPUs (AMD EPYC).", "rev-vdW-DF2 force constants of an adsorbate by finite differences in the DFT code (74 atoms): 120 s on 16 vCPUs (AMD EPYC)."]}